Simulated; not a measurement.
{"reaction": "[TiF₃(OH)(H₂O)₂] + e⁻ ⇌ [TiF₃(OH)(H₂O)₂]⁻", "what": "Reduction of Ti(IV) with 3 × fluoride, at a net charge of 0, to Ti(III), with no proton", "ligand": {"name": "fluoride", "as_a_neutral_molecule": "HF", "SMILES_without_its_movable_protons,_and_with_its_donors_numbered": "[F-:1]"}, "about": "An equilibrium in water at 25 °C and infinite dilution, of the sort that decides what wet etches, cleans and polishes dissolve and keep in solution. A complex here has one central atom, and is given in its lowest form found, with whatever number of bound waters that has. Ions and ligands are crossed to fill series, so many of these species would really precipitate, polymerise or react further, or form too slowly to be seen, and none of that is considered.", "series": ["Reduction of M(IV) with 3 × fluoride, at a net charge of 0, to M(III), with no proton", "Reduction of Ti(IV) with 3 × L, at a net charge of 0, to Ti(III), with no proton", "Reduction of Ti(IV) with n × fluoride, at a net charge of 0, to Ti(III), with no proton", "Reduction of Ti(IV) with 3 × fluoride, at a net charge of q, to Ti(III), with no proton"], "method": {"solvent": "There are two models of the water, both inside a continuum. The fuller one gives each solute 12 explicit outer waters, beyond any that are bound to its centre. The other has no outer waters. The continuum has no hydrogen bonds, and hydrates small or highly charged ions too weakly, so without outer waters a reaction that neutralises charge is often too favourable by many powers of ten.", "structures": "The learned potential OrbMol-v2, with a cheap continuum and corrections from DFT, searched the number of bound waters, the donors, the protons' places, the shape and the conformation. The lowest forms were then relaxed in B3LYP-D4 by PySCF, in C-PCM water with SMD's radii, with def2-SVP on H to F, def2-TZVP on heavier atoms (less the main groups' f functions), and diffuse functions on N, chalcogens and halogens. They were ranked by their free energy in ωB97M-V, the main method, less 8 kJ/mol for each bound water, which is our estimate of its gain from outer waters. The lowest was given outer waters, as were any close second and any likely form with one or two more bound waters, which may last only among outer ones. The lowest of those was then taken, by that method and the potential's vibrations, or by DFT's own where those were in doubt. It's used in every method. The model with no outer waters uses the form from which that cluster was begun, which needn't be its own lowest. Except under its clusters, a species is described below as it is with no outer waters.", "outer_waters": "The learned potential searched about 250 arrangements of the outer waters on that form, and B3LYP-D4 relaxed the whole of the likeliest cluster in which the solute keeps its protons and ligands. Its vibrations are from one-sided differences of DFT's forces, less the potential's estimate of their anharmonic error. A solute X has the chemical potential of X(H₂O)₁₂, less that of (H₂O)₁₂ at a twelfth of the liquid's concentration. One minimum so stands for the liquid's many arrangements. Bound waters may come off as it relaxes, which leaves more than 12 outer ones, and those further ones are subtracted at water's own chemical potential. The solute's conformation isn't searched again among the waters, so it may keep an inner hydrogen bond that they would really open. A free ligand, or an ion with only water's ligands, usually has the mean of two or three independent searches. Any CCSD(T) value with outer waters is ωB97M-V's, plus what CCSD(T) changes in the reaction without them, in which each proton is for this counted as H₃O⁺ less H₂O. There is none if a species has another form among the waters.", "free_energies": "All methods share the terms for nuclear motion: a rigid rotor with B3LYP-D4's unscaled harmonic vibrations, from differences of its forces, with Grimme's free-rotor entropy for modes under about 100 cm⁻¹. Small imaginary wavenumbers, which waters' nearly free turns often give, count as real. The terms include the spin's multiplicity and the symmetry number, which for a complex and its clusters is that of its donors on the nearest ideal polyhedron, halved if it's chiral and its ligand isn't. A linear complex has the whole molecule's, if that is larger. Other forms, conformers and orbital degeneracy aren't counted. Solutes are at 1 mol/L, and water is the pure liquid.", "stand_ins": "So it searched again, with a closed-shell element standing in for the centre, for the outer waters of [TiF₃(OH)(H₂O)₂], and for the forms and outer waters of [TiF₃(OH)(H₂O)₂]⁻. DFT relaxed both results with the real element, and the second was taken if it was clearly lower or a new form.", "energies": "Final energies are single points by PySCF, in the def2-TZVPD basis with density fitting, in SMD's continuum of water at 25 °C, with SMD18's radii for Br and I and at least 2 Å for each metal. Elements past Kr have def2's scalar-relativistic core potentials, and there is no other relativity, no spin–orbit coupling and no counterpoise correction. The second continuum is C-PCM, with 1.2 times the van der Waals radii (1.32 Å for H, and at least 2.4 Å for metals) and no surface tensions. The values in a vacuum are on the same structures. There most ions with two or more negative charges don't bind their last electrons, which only the basis holds in. Open shells are unrestricted. Several fillings of the centre's open shell were tried where its levels lie close.", "water": "With outer waters, a water molecule's chemical potential is the step from (H₂O)₁₂ to (H₂O)₁₃, by the means of about 16 searches of each. Without them, it's that of one molecule in the continuum, at 55.34 mol/L.", "protons": "With outer waters, the proton's chemical potential is calculated, as the step from (H₂O)₁₂ to H⁺(H₂O)₁₂. Without them it isn't calculated: its hydration free energy is −1112.5 kJ/mol, which Tissandier and colleagues derived from measurements (as given by Kelly, Cramer and Truhlar, J. Phys. Chem. B 111, 408).", "electrons": "The electron is at the standard hydrogen electrode, with H₂ gas at 1 bar calculated in the same method.", "properties": "Charges, spins and Wiberg's bond orders are of ωB97M-V's orbitals in SMD, in intrinsic atomic orbitals that are built on the free atoms' Hartree–Fock orbitals. The frontier levels are that calculation's too, where the lowest empty one is often a diffuse state, and the dipole is about the centre of mass.", "tests": "Of 464 species that were searched again with twice the starts, 13 came out over 14 kJ/mol lower with outer waters, which is 2.5 powers of ten in a constant, and 13 as much higher. The largest fall was 25 kJ/mol. Of 925 searches of outer waters on ions that had several, 1 ended over 25 kJ/mol above their middle one, or the lower of two. Such a stray is left out, but wouldn't be noticed in a complex with a ligand, which nearly always has only one. In 189 reactions with no outer waters, ωB97M-V/def2-QZVPPD was 2.9 kJ/mol from the main method on average (4.2% of their free energies' mean size). In 189 reactions with no outer waters, ωB97M-V by Psi4 was 0.9 kJ/mol from the main method on average (1.3% of their free energies' mean size).", "runs": "The runs below include those on rival forms, whose warnings needn't apply to the forms that are used."}, "results": [{"model": "with 12 outer waters", "equation": "[TiF₃(OH)(H₂O)₂] + e⁻ ⇌ [TiF₃(OH)(H₂O)₂]⁻", "known_error": "Against 76 potentials that were measured, or follow from measured constants, ωB97M-V's values with 12 outer waters were 0.20 V off on average (34% of their mean size), with a mean error of +0.12. The other methods' average misses were: PBE0-D3(BJ) 0.19, r²SCAN-D4 0.31, CCSD(T) 0.08 (on 12). Between like-charged cases that differ only in the ion or the ligand, the 104 changes were off by 35% of their measured mean size, and 96% of the 83 of 0.2 V or more had the right sign. Within one oxidation state, the 46 changes were off by 14% of their measured mean size, and 100% of the 35 of 0.2 V or more had the right sign. The check of ωB97M-V, whose marks were 0.3 V, 50% and 85%, was passed. For the 5 with this case's charges, the mean error was +0.05, with a standard deviation of 0.33. Too few have this ion or this ligand to give an error for those.", "scatter": "Independent searches of one solute's outer waters scatter by about 6 kJ/mol, which here is a standard deviation of about 0.08 in the value.", "standard potential against the hydrogen electrode, in V": {"ωB97M-V": -0.13, "PBE0-D3(BJ)": -0.24, "r²SCAN-D4": -0.78}, "agreement": "The 3 methods agree in sign, and span 0.65, or 500% of ωB97M-V's value. They share the structures and the model of the water, whose errors aren't in that spread."}, {"model": "with no outer waters", "equation": "[TiF₃(OH)(H₂O)₂] + e⁻ ⇌ [TiF₃(OH)(H₂O)₂]⁻", "known_error": "Against 76 potentials that were measured, or follow from measured constants, ωB97M-V's values with no outer waters were 0.47 V off on average (83% of their mean size), with a mean error of +0.43. The other methods' average misses were: PBE0-D3(BJ) 0.36, r²SCAN-D4 0.27, LC-ωPBE-D3(BJ) 0.44, CCSD(T) 0.29 (on 12). Between like-charged cases that differ only in the ion or the ligand, the 104 changes were off by 29% of their measured mean size, and 99% of the 83 of 0.2 V or more had the right sign. Within one oxidation state, the 46 changes were off by 18% of their measured mean size, and 100% of the 35 of 0.2 V or more had the right sign. The check of ωB97M-V, whose marks were 0.3 V, 50% and 85%, was missed. For the 5 with this case's charges, the mean error was +0.32, with a standard deviation of 0.23. Too few have this ion or this ligand to give an error for those.", "standard potential against the hydrogen electrode, in V": {"ωB97M-V": -0.55, "PBE0-D3(BJ)": -0.87, "r²SCAN-D4": -1.35, "LC-ωPBE-D3(BJ)": -0.63}, "agreement": "The 4 methods agree in sign, and span 0.80, or 145% of ωB97M-V's value. They share the structures and the model of the water, whose errors aren't in that spread.", "in_another_continuum": {"ωB97M-V in C-PCM": -0.61}}], "free_energy's_parts_kJ_per_mol, with H₂ as the reductant": {"ωB97M-V energy in a vacuum": 1420.4, "ωB97M-V SMD solvation": -230.4, "the protons' cited hydration": -1112.5, "B3LYP-D4 nuclear motion, with spin and symmetry": -24.4, "total with no outer waters": 53.0, "ωB97M-V change to the model with outer waters": -40.2, "total with 12 outer waters": 12.8}, "species": [{"species": "[TiF₃(OH)(H₂O)₂]", "spin": "singlet", "coordination_number": 6, "shape": "distorted octahedral", "opposite_each_other": ["F and F", "F and H₂O", "H₂O and OH"], "bonds_to_the_centre": [{"donor": "F", "B3LYP-D4_lengths_Å": [1.814, 1.834, 1.834], "ωB97M-V_bond_orders": [0.77, 0.72, 0.72]}, {"donor": "OH", "B3LYP-D4_lengths_Å": [1.803], "ωB97M-V_bond_orders": [1.06]}, {"donor": "H₂O", "B3LYP-D4_lengths_Å": [2.214, 2.283], "ωB97M-V_bond_orders": [0.27, 0.23]}], "ωB97M-V_charges_e": {"Ti": 1.61, "F, on average": -0.53, "H₂O, on average": 0.15, "OH": -0.31}, "most_positive_proton": {"on": "O", "ωB97M-V_charge_e": 0.437, "B3LYP-D4_bond_length_Å": 0.972}, "ωB97M-V_levels_eV": {"highest filled": -11.85, "lowest empty": 0.225}, "ωB97M-V_dipole_D": 10.22, "ωB97M-V_SMD_solvation_energy_kJ_per_mol": -120.4, "B3LYP-D4_zero_point_energy_kJ_per_mol": 177.0, "symmetry_number": 1, "searched": {"relaxations by the learned potential": 352, "constitutions ranked by DFT": 17, "forms that DFT began to relax": 9}, "other_forms": [{"form": "[TiF₃(OH)(H₂O)]", "spin": "singlet", "shape": "trigonal bipyramidal", "donors": {"F": 3, "OH": 1, "H₂O": 1}, "free_energy_above_it_with_no_outer_waters_kJ_per_mol": {"ωB97M-V": 13.7, "PBE0-D3(BJ)": 8.1, "r²SCAN-D4": 15.4, "LC-ωPBE-D3(BJ)": 7.9}}], "B3LYP-D4_harmonic_wavenumbers_cm⁻¹": "81 110 125 127 133 164 189 198 207 233 239 241 263 278 374 410 482 564 569 582 609 641 708 1570 1573 3746 3754 3775 3821 3829", "B3LYP-D4_atoms_Å": "Ti 0.000 0.000 0.000; F -1.623 -0.083 0.851; F 1.620 0.731 -0.451; F 0.631 -1.599 0.579; O 0.614 0.781 2.056; O -0.542 -0.453 -1.658; O -0.641 2.101 -0.275; H -0.104 1.109 2.621; H 1.292 1.476 2.064; H -1.438 -0.741 -1.905; H 0.057 2.775 -0.227; H -1.354 2.412 0.308", "its_clusters_with_outer_waters": [{"hydrogen_bonds_given_to_the_outer_waters": 5, "hydrogen_bonds_taken_from_them": 5, "ωB97M-V_charge_on_them_e": 0.19, "B3LYP-D4_bonds_to_the_centre_Å": {"F": [1.818, 1.857, 1.859], "OH": [1.777], "H₂O": [2.202, 2.346]}, "ωB97M-V_chemical_potential_less_that_with_no_outer_waters_kJ_per_mol": 8.8}], "the_first_cluster's_B3LYP-D4_atoms_Å": "Ti 0.000 0.000 0.000; F -1.138 -0.700 1.290; F 1.056 1.197 -0.953; F 1.399 -1.074 0.442; O 0.618 1.330 1.831; O -0.740 -0.864 -1.365; O -1.476 1.631 -0.107; H 0.031 1.160 2.612; H 0.439 2.271 1.597; H -1.743 -1.041 -1.439; H -1.031 2.503 0.028; H -2.137 1.564 0.644; O 2.581 3.399 -0.286; H 2.168 2.629 -0.724; H 2.977 2.998 0.521; O -0.836 0.537 -3.887; H -0.598 -0.006 -3.111; H -1.638 1.002 -3.573; O 3.356 1.899 1.966; H 3.563 2.366 2.790; H 2.423 1.607 2.067; O -4.199 -3.082 2.507; H -4.729 -2.951 3.308; H -4.328 -2.256 1.979; O -3.126 1.386 1.973; H -2.488 1.277 2.725; H -3.679 2.149 2.198; O -1.223 -1.268 5.176; H -2.013 -1.374 5.728; H -1.345 -1.903 4.420; O -1.488 -2.830 2.974; H -2.456 -2.985 2.851; H -1.284 -2.126 2.326; O -3.043 1.547 -2.415; H -2.520 1.720 -1.600; H -3.677 2.276 -2.489; O -4.430 -0.813 0.954; H -3.994 -0.028 1.368; H -5.361 -0.563 0.853; O -1.181 1.085 3.865; H -1.100 1.797 4.517; H -1.209 0.238 4.390; O 0.047 3.769 0.671; H 0.967 3.857 0.315; H -0.182 4.615 1.083; O -3.319 -1.091 -1.582; H -3.432 -0.189 -1.957; H -3.715 -1.032 -0.680"}, {"species": "[TiF₃(OH)(H₂O)₂]⁻", "spin": "doublet", "spins_tried": ["doublet"], "ωB97M-V_⟨S²⟩": 0.751, "coordination_number": 6, "shape": "octahedral", "opposite_each_other": ["F and F", "F and H₂O", "H₂O and OH"], "bonds_to_the_centre": [{"donor": "F", "B3LYP-D4_lengths_Å": [1.906, 1.907, 1.953], "ωB97M-V_bond_orders": [0.58, 0.57, 0.52]}, {"donor": "OH", "B3LYP-D4_lengths_Å": [1.972], "ωB97M-V_bond_orders": [0.65]}, {"donor": "H₂O", "B3LYP-D4_lengths_Å": [2.298, 2.344], "ωB97M-V_bond_orders": [0.21, 0.19]}], "ωB97M-V_charges_e": {"Ti": 1.4, "F, on average": -0.67, "OH": -0.62, "H₂O, on average": 0.11}, "ωB97M-V_spin_on_the_centre": 0.96, "most_positive_proton": {"on": "O", "ωB97M-V_charge_e": 0.427, "B3LYP-D4_bond_length_Å": 0.971}, "ωB97M-V_levels_eV": {"highest filled": -7.01, "lowest empty": 0.711}, "ωB97M-V_dipole_D": 7.17, "ωB97M-V_SMD_solvation_energy_kJ_per_mol": -350.8, "B3LYP-D4_zero_point_energy_kJ_per_mol": 173.2, "symmetry_number": 1, "searched": {"relaxations by the learned potential": 352, "constitutions ranked by DFT": 13, "forms that DFT began to relax": 18}, "other_forms": [{"form": "[TiF₃(OH)(H₂O)]⁻", "spin": "doublet", "shape": "trigonal bipyramidal", "donors": {"F": 3, "H₂O": 1, "OH": 1}, "free_energy_above_it_with_no_outer_waters_kJ_per_mol": {"ωB97M-V": 7.5, "PBE0-D3(BJ)": 0.4, "r²SCAN-D4": 6.4, "LC-ωPBE-D3(BJ)": 1.7}}], "B3LYP-D4_harmonic_wavenumbers_cm⁻¹": "30i 98 100 116 124 156 166 175 194 202 210 228 282 308 388 400 462 474 490 508 525 537 636 1578 1580 3761 3763 3785 3835 3839", "B3LYP-D4_atoms_Å": "Ti 0.000 0.000 0.000; F 1.551 -0.355 1.132; F -0.181 1.847 0.439; F -0.544 -1.814 -0.216; O 1.064 0.192 -1.649; O -1.887 0.412 -1.244; O -1.396 -0.206 1.871; H -1.974 -0.142 -2.037; H 2.017 0.078 -1.522; H -1.417 -1.104 2.240; H -1.942 1.325 -1.569; H -1.149 0.365 2.616", "its_clusters_with_outer_waters": [{"hydrogen_bonds_given_to_the_outer_waters": 5, "hydrogen_bonds_taken_from_them": 6, "ωB97M-V_charge_on_them_e": -0.15, "B3LYP-D4_bonds_to_the_centre_Å": {"F": [1.915, 1.916, 2.003], "OH": [1.995], "H₂O": [2.229, 2.279]}, "ωB97M-V_chemical_potential_less_that_with_no_outer_waters_kJ_per_mol": -38.5}], "the_first_cluster's_B3LYP-D4_atoms_Å": "Ti 0.000 0.000 0.000; F 1.717 -0.358 0.967; F -0.148 1.766 0.727; F -0.139 -1.836 -0.528; O 0.869 0.583 -1.698; O -2.007 0.350 -0.903; O -1.142 -0.640 1.865; H -2.220 -0.178 -1.713; H 1.818 0.805 -1.693; H -1.934 -1.208 1.686; H -2.224 1.286 -1.130; H -0.552 -1.142 2.470; O -2.532 2.988 -1.479; H -2.386 3.421 -0.599; H -3.404 3.272 -1.790; O -0.133 2.738 -2.860; H -0.997 2.926 -2.431; H 0.210 1.910 -2.401; O -3.349 -2.138 1.257; H -4.083 -1.524 1.101; H -3.117 -2.495 0.362; O 0.057 -0.679 -3.930; H 0.403 -0.248 -3.097; H -0.054 0.075 -4.551; O -2.393 -3.123 -1.118; H -1.505 -2.768 -0.880; H -2.633 -2.562 -1.885; O 1.064 -1.760 3.134; H 1.464 -1.241 2.395; H 1.341 -1.305 3.943; O -1.738 3.867 0.956; H -1.130 3.089 0.974; H -2.365 3.715 1.680; O -2.458 -1.164 -3.125; H -1.543 -1.028 -3.505; H -3.078 -0.817 -3.783; O -0.329 1.718 -5.378; H -0.322 2.169 -4.495; H -1.242 1.797 -5.693; O 2.078 4.191 -2.252; H 2.331 4.725 -3.020; H 1.217 3.765 -2.502; O 3.501 1.887 -1.835; H 3.072 2.756 -2.039; H 4.194 1.770 -2.501; O 3.826 1.310 0.872; H 3.066 0.692 0.955; H 3.801 1.568 -0.075"}], "run_times": ["a search by a learned potential (OrbMol-v2, with a cheap continuum), with single points by B3LYP-D4 in C-PCM water in PySCF, 2 runs (3 to 15 atoms): 18 to 129 s each on 8 vCPUs (AMD EPYC).", "relaxation of the likeliest forms by B3LYP-D4 in C-PCM water, in PySCF, 3 runs (12 atoms): 453 to 607 s each on 8 vCPUs (AMD EPYC).", "a search by a learned potential (OrbMol-v2, with a cheap continuum), with single points and forces by B3LYP-D4 in C-PCM water in PySCF, 2 runs (12 to 15 atoms): 140 to 225 s each on 8 vCPUs (AMD EPYC, Intel Xeon).", "relaxation of the likeliest forms by B3LYP-D4 in C-PCM water, in PySCF (3 atoms): 17 s on 4 vCPUs (AMD EPYC).", "vibrations by B3LYP-D4 in C-PCM water, in PySCF, 5 runs (2 to 12 atoms): 5 to 356 s each on 4 vCPUs (AMD EPYC).", "def2-TZVPD single points in PySCF, in four functionals in SMD water, and in ωB97M-V also in C-PCM and a vacuum, 11 runs (2 to 12 atoms): 5 to 373 s each on 4 vCPUs (AMD EPYC, Intel Xeon).", "a search for forms with more bound waters by a learned potential (OrbMol-v2, with a cheap continuum), with single points by B3LYP-D4 in C-PCM water in PySCF (15 atoms): 51 s on 8 vCPUs (AMD EPYC).", "a search of outer waters by a learned potential (OrbMol-v2, with a cheap continuum), 2 runs (48 atoms): 495 to 874 s each on 32 vCPUs (AMD EPYC, Intel Xeon).", "relaxation with outer waters by B3LYP-D4 in C-PCM water, in PySCF, 4 runs (48 atoms): 665 to 1,692 s each on 16 vCPUs (AMD EPYC, Intel Xeon).", "a search of outer waters by a learned potential (OrbMol-v2, with a cheap continuum), with a closed-shell stand-in for the centre, 2 runs (48 atoms): 948 to 1,286 s each on 32 vCPUs (AMD EPYC).", "vibrations with outer waters by B3LYP-D4 in C-PCM water, in PySCF, 4 runs (48 atoms): 1,478 to 2,187 s each on 32 vCPUs (AMD EPYC, Intel Xeon).", "def2-TZVPD single points in PySCF, in three functionals in SMD water, 2 runs (48 atoms): 990 to 1,308 s each on 16 vCPUs (AMD EPYC, Intel Xeon).", "a search by a learned potential (OrbMol-v2, with a cheap continuum and a closed-shell stand-in for the centre), with single points and forces by B3LYP-D4 in C-PCM water in PySCF (12 atoms): 195 s on 8 vCPUs (AMD EPYC).", "vibrations by B3LYP-D4 in C-PCM water, in PySCF (12 atoms): 124 s on 16 vCPUs (AMD EPYC).", "relaxation by B3LYP-D4 in C-PCM water, in PySCF (2 atoms): 17 s on 4 vCPUs (AMD EPYC)."]}